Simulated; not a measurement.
{"formula": "CsBr", "space_group": "Pm-3m", "property": "the optical frequencies, with the atoms that move in each", "method": {"name": "lattice dynamics at Γ, starting from the crystal as relaxed in HSE06+D3", "program": "our DFT code", "run_in": "HSE06+D3", "as_run": ["Our DFT code calculated the vibrations at Γ by perturbation theory in HSE06+D3, for the relaxed crystal."], "in_general": "The harmonic frequencies at the zone centre of the primitive cell are calculated in the ground state's own method and magnetic order, for a metal or an insulator. They leave out the longitudinal shift, anharmonicity and the rest of the zone, so they can't show that a crystal is stable. Against 15 or more crystals' measurements, r²SCAN's and HSE06's highest frequency was typically 2 or 3% off, more if soft. Our DFT code gives the force constants, or VASP the forces on displaced atoms, from which our own scripts take them. The scripts impose the crystal's symmetry and the acoustic sum rule, and find the modes."}, "notes": ["Our DFT code calculated the vibrations at Γ by perturbation theory in HSE06+D3, for the relaxed crystal."], "structure": {"cell": {"a": 4.233}, "sites": [["Cs", "1a", 0, 0, 0], ["Br", "1b", 0.5, 0.5, 0.5]], "relaxed_in": "HSE06+D3", "starting_structure": "a measured one from the Crystallography Open Database"}, "values": {"lowest_optical_vibration_at_Γ_in_cm⁻¹": 77, "highest_vibration_at_Γ_without_the_longitudinal_shift_in_cm⁻¹": 77}, "notes_on_the_results": {"notes": ["Optical vibrations at Γ in cm⁻¹: 77 (×3). Its kinetic energy is 62% Br and 38% Cs. In a polar crystal these are the transverse frequencies.", "Each element's frequency in cm⁻¹, if one of its atoms moved in every primitive cell, all in step, with the other atoms held, as a root mean square over sites and directions: Cs 47 and Br 61. The root mean square of all the frequencies at Γ, with the three acoustic ones as zero, is 54 cm⁻¹."]}, "run_times": {"this_calculation": ["Our DFT code, HSE06+D3 DFPT Γ-point phonons with their ground state (2 atoms, 128 k-points): 27 s on 16 vCPUs (Intel Xeon)."]}}